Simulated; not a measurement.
{"formula": "Hf2CuAs3", "space_group": "P-4m2", "property": "electric field gradients and quadrupole couplings", "method": {"name": "r²SCAN", "program": "dft", "known_error": "In our tests on 74 crystals, 83 quadrupole couplings of various elements lay typically 10% from the measured ones, and within 25% four times in five, though small ones can be far off."}, "notes": ["The gradients are for atoms at rest. Vzz is the tensor's principal value of largest size. A coupling is the size of eQVzz/h, for the isotope's tabulated quadrupole moment Q (Stone, IAEA, INDC(NDS)-0833, 2021). A site's number counts its element's sites in the structure's order.", "Spin–orbit coupling is left out, which can move the gradients at and beside Hf. In our tests it moved some heavy elements' by next to nothing, and Bi's in Bi₂Se₃ by over half."], "caution": "Some of these results are doubtful; see the notes after them.", "structure": {"cell": {"a": 3.676, "c": 8.005}, "sites": [["Hf", "2g", 0, 0.5, 0.2735], ["Cu", "1a", 0, 0, 0], ["As", "1b", 0.5, 0.5, 0], ["As", "2g", 0, 0.5, 0.6299]], "relaxed_in": "r²SCAN", "starting_structure": "a calculated one from the Alexandria database"}, "values": {"sites": {"Hf": {"Vzz_1e21_V_per_m2": 9.07, "asymmetry": 0.38, "isotope": "177Hf", "quadrupole_coupling_size_MHz": 739, "highest_NQR_line_MHz": 156}, "Cu": {"Vzz_1e21_V_per_m2": 5.16, "asymmetry": 0.0, "Vzz_axis": "along c", "isotope": "63Cu", "quadrupole_coupling_size_MHz": 27.5, "highest_NQR_line_MHz": 13.7}, "As1": {"Vzz_1e21_V_per_m2": -11.8, "asymmetry": 0.0, "isotope": "75As", "quadrupole_coupling_size_MHz": 88.6, "highest_NQR_line_MHz": 44.3}, "As2": {"Vzz_1e21_V_per_m2": 5.88, "asymmetry": 0.8, "isotope": "75As", "quadrupole_coupling_size_MHz": 44.2, "highest_NQR_line_MHz": 24.3}}}, "ground_state": {"method": "r²SCAN", "program": "dft", "energy_above_hull_meV_per_atom": 77, "magnetic_order": "none"}, "notes_on_the_results": {"notes": ["By Löwdin's projections, Cu's d orbitals hold 9.69 electrons, and dxy + dx²−y² − (dxz + dyz)/2 − dz² is −0.02, with z along the axis of Vzz. These counts move charge from anions to cations, so they compare only between sites with like neighbours, and to about 0.03 electron. A positive imbalance makes Vzz more positive, but uneven p orbitals, which aren't counted, often outweigh it.", "At Hf, As1 and As2, a coarser mesh of k-points may change the gradient by up to a quarter, or by 0.04 × 10²¹ V/m² where it is small."]}, "run_times": {"this_property": ["r²SCAN single point with electric field gradients (6 atoms, 3,388 k-points): 26 s on 16 vCPUs (AMD EPYC).", "r²SCAN single point with electric field gradients (6 atoms, 1,690 k-points): 50 s on 4 vCPUs (Intel Xeon).", "r²SCAN single point (6 atoms, 768 k-points): 41 s on 4 vCPUs (Intel Xeon).", "Together these used 13 vCPU-minutes."]}}